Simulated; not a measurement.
{"material": "amorphous Si₆₃B₃₇ oxynitride with 52% N", "nominal_atomic_percent": {"B": 15.16, "N": 30.69, "O": 28.33, "Si": 25.81}, "how_its_cells_were_made": "The learned potential PET-MAD-S 1.6 cooled 6 melts of about 102 atoms (starting temperature 3700 to 4200 K) at 100 to 120 K/ps, with its pressure corrected to DFT's, to 45% of their starting temperature, and then to 300 K in a few ps. VASP, in r²SCAN+rVV10 without spin, then relaxed each glass's atoms and volume at 0 K. Springs kept the hot anions from pairing. So fast a quench leaves more disorder than a real glass has, and the composition may really crystallise or unmix.", "caution": "Some of these results are doubtful; see the notes after them.", "cell": "Number 6 of 6. One cell's values scatter about the glass's.", "atoms_in_the_cell": {"B": 16, "N": 32, "O": 30, "Si": 27}, "structure": {"method": "A learned potential's quench, last relaxed in r²SCAN+rVV10 by our DFT code.", "cubic_cell_side_angstrom": 10.683, "positions_angstrom": {"B": [[8.08, 4.05, 4.5], [3.79, 5.41, 2.39], [4.44, 1.02, 10.63], [7.83, 5.44, 0.16], [4.13, 4.22, 7.6], [5.12, 0.21, 5.87], [9.69, 5.06, 5.97], [2.36, 2.78, 8.01], [5.74, 5.54, 6.47], [10.59, 4.05, 3.8], [1.45, 4.27, 1.75], [1.27, 7.37, 7.13], [10.55, 9.15, 8.05], [4.0, 1.94, 4.46], [8.73, 1.45, 0.09], [8.0, 2.04, 6.8]], "N": [[6.6, 5.72, 7.64], [8.2, 0.99, 5.67], [0.09, 4.47, 6.76], [6.95, 2.96, 7.24], [9.56, 10.12, 7.72], [7.17, 6.73, 0.29], [4.56, 2.44, 3.22], [4.8, 4.44, 6.31], [6.84, 3.54, 4.51], [9.33, 2.12, 7.33], [9.36, 4.47, 4.6], [10.66, 8.72, 9.47], [9.17, 5.24, 0.69], [2.89, 4.31, 1.95], [1.25, 6.58, 8.38], [7.66, 8.39, 6.88], [7.44, 9.37, 9.67], [0.41, 4.81, 2.7], [1.15, 10.19, 0.72], [6.19, 6.43, 5.45], [7.3, 1.45, 10.51], [4.76, 2.3, 0.47], [0.92, 6.64, 0.73], [4.37, 10.25, 6.82], [9.1, 9.02, 1.26], [0.64, 8.61, 6.94], [2.68, 4.14, 7.68], [2.64, 8.12, 10.37], [4.14, 6.43, 1.35], [0.44, 0.41, 5.67], [7.1, 4.26, 10.13], [4.99, 1.71, 5.5]], "O": [[2.68, 1.67, 4.67], [6.12, 8.7, 1.2], [2.38, 1.82, 1.68], [9.56, 0.47, 10.34], [2.26, 9.1, 4.96], [1.77, 6.5, 6.15], [8.12, 9.47, 3.76], [3.6, 0.06, 0.41], [7.08, 0.27, 7.91], [4.27, 5.49, 3.65], [9.26, 2.51, 0.76], [7.06, 1.12, 3.21], [9.94, 3.9, 9.24], [1.09, 2.34, 8.17], [2.26, 7.79, 2.63], [4.91, 4.05, 8.7], [6.72, 3.34, 1.88], [0.46, 2.91, 4.28], [5.97, 10.21, 5.02], [3.41, 1.92, 8.11], [3.11, 10.19, 2.8], [8.91, 6.05, 6.38], [10.53, 8.89, 4.1], [9.46, 7.02, 2.81], [0.74, 0.6, 3.11], [4.49, 8.11, 3.98], [0.9, 3.78, 0.59], [6.37, 6.66, 2.81], [2.5, 10.31, 8.83], [5.05, 0.53, 9.42]], "Si": [[1.51, 5.29, 7.25], [5.79, 7.07, 1.34], [0.74, 9.39, 5.38], [3.08, 8.79, 3.63], [10.27, 6.07, 1.77], [6.72, 0.23, 9.47], [7.37, 0.07, 4.45], [9.32, 8.66, 3.02], [7.59, 8.47, 0.42], [7.96, 9.52, 7.96], [6.28, 2.52, 3.2], [10.25, 9.77, 0.15], [3.73, 0.34, 8.05], [5.82, 3.1, 5.95], [3.66, 2.77, 1.79], [1.09, 1.44, 4.46], [1.08, 7.41, 9.84], [6.55, 4.26, 8.48], [9.67, 0.64, 6.53], [1.9, 0.32, 2.03], [10.42, 3.21, 7.88], [10.0, 3.82, 0.16], [6.46, 2.89, 0.34], [2.46, 9.79, 10.35], [2.57, 7.23, 1.14], [7.46, 6.84, 6.61], [5.33, 6.72, 4.05]]}}, "density": {"method": "The volume that VASP's r²SCAN+rVV10 gave after the learned potential's quench.", "known_error": "It was 4% from the measured density (root mean square) in 45 oxide glasses and dense films.", "g_per_cm3": 2.53}, "thermal_conductivity": {"method": "Calculated by the harmonic theory of Allen and Feldman, in r²SCAN+rVV10 without spin, by our plane-wave PAW DFT code. That relaxed the cell's atoms again at its volume, to 0.003 eV/Å, and found its force constants by perturbation theory, at 500 eV and Γ. They were interpolated to 4×4×4 wavevectors, with the long-ranged forces of the Born charges. A mode's diffusivity sums its couplings to the others by the heat flux, and we gave that sum's delta function a Gaussian's standard deviation of 1.8 meV, which is four spacings of the lower half of the modes. The modes have Bose–Einstein statistics, and the structure is frozen at every temperature. Anharmonicity, the long free paths of sound waves, any electrons' heat and a film's interfaces are left out.", "known_error": "It usually reads low, and it failed its check on films. For about 55 bulk oxide glasses at room temperature, it gave a median 0.8 of the measured value, and 0.65 to 1.1 for eight in ten. About a quarter of those were measured as diffusivities, which we multiplied by our own heat capacities. For 19 oxide and nitride films the median was 0.8 too, but that range was 0.5 to 1.6, and it predicted the changes between one laboratory's films no better than assuming none. In–Zn and In–Ga–Zn oxides read 0.45 to 0.75, and no oxide of Hf or Zr could be checked. Other temperatures are nearly unchecked, and the cold values can be much lower still, as Si₃N₄'s was at 100 K.", "at_300_k_w_per_m_k": 1.06, "along_x_y_and_z_at_300_k_w_per_m_k": [1.17, 1.03, 0.994], "by_temperature_w_per_m_k": {"100 K": 0.438, "150 K": 0.666, "200 K": 0.837, "250 K": 0.966, "300 K": 1.06, "400 K": 1.2, "500 K": 1.29, "600 K": 1.35}}, "dielectric_response": {"method": "Perturbation theory in r²SCAN+rVV10 by our DFT code, on a shifted 2×2×2 mesh, with the ions' part from the harmonic modes at Γ. One soft mode can dominate that part in a cell.", "known_error": "These weren't themselves checked against measurements. In 356 oxide cells both constants were a median 2% above those of a method in VASP, whose static constant erred by about 25% against measured oxides. That one was 1.6 to 1.8 times too high for five of nine films with much La or Zr, and only 0.4 to 0.6 of the four highest measured constants, those of Nb₂O₅, SrTa₂O₆, LaLuO₃ and a bismuth borate.", "electronic_dielectric_constant": 3.05, "static_dielectric_constant": 5.62, "mean_born_charges_e": {"B": 2.1, "N": -2.12, "O": -1.8, "Si": 3.27}}, "notes_on_the_results": {"caution": ["In this cell, as last relaxed in r²SCAN+rVV10 by our DFT code, boron has only two neighbours within 2 Å at 1 of 16 sites. The learned potential's fast quench often leaves such atoms, which a real glass needn't have. In r²SCAN+rVV10, cells with them typically have a harmonic mode at 1,800 to 2,100 cm⁻¹, which cells without them lack."]}, "run_times": ["r²SCAN+rVV10 relaxation, perturbation theory with a field and Allen–Feldman sums in our DFT code (105 atoms): 359 s on 16 vCPUs (AMD EPYC)."]}